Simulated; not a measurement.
{"series": "XPS shifts: single H atoms in oxygen vacancies in amorphous In–Zn oxide (In:Zn = 1:2)", "what_changes": "the site", "about": "These values are gathered from the members' own records, and the series may have further members that aren't given here. A pair of members is compared in the methods that have both. The methods disagree on it if two put it in opposite orders, each by more than any stated margin, and it's otherwise too close to tell if one is within that margin. Signs are counted likewise. A percentage is null where the mean size is within the margin. Agreement between methods doesn't show that they're right.", "quantities": [{"quantity": "the change from the perfect film in the mean initial-state shift of the O within 4 Å of the defect at charge −1 (with two electrons trapped on metals), in eV", "methods_and_checks": ["Plane-wave PAW DFT in VASP 6.6.1, with the potentials In_d, Ga_d_GW, Zn, O and H, at 450 eV, in a periodic amorphous cell of about 72 metal atoms, made self-consistent at the one k-point (¼, ¼, ¼). Each run begins with a rough one in PBEsol, which in a charged cell gives a BRMIX warning, as it starts from neutral atoms. Every run is a single point at a structure that r²SCAN relaxed in our DFT code, in a cell that a learned potential had quenched. A defect's structure is a minimum from a search about one site. It needn't be the lowest there, nor its charge the stable one. The cell has one defect for about 100 O, and a uniform background cancels any charge. Its O are matched to the perfect film's by the least movement, which also names any vacant site, and a distance from the defect is from the nearest of that site and its H. r²SCAN and LAK are meta-GGAs, and HSE06 is a screened hybrid. A shift is a core electron's binding energy, as XPS sees it, less its element's mean in the perfect cell. An initial-state shift has no hole, and is that of the depth of r²SCAN's 1s level, for the metals too. A shift with the hole comes from the cost in total energy of taking an electron from one atom's O 1s, In 3d, Ga 2p or Zn 2p shell and out of the cell, while the valence electrons relax, without spin, and the atoms and the other core electrons are held. That cost less the 1s level's depth is set against its mean over eight O, or two atoms of that metal, drawn at random from the perfect cell, and the difference is added to the initial-state shift. A defect's cell is aligned with the perfect one on the levels of the half of the atoms that lie furthest from the defect. The atoms described are any hydroxyl's O, the nearest metal to any H on metal and, where electrons are trapped, the nearby metal or pair of metals whose spheres gain most s electrons in r²SCAN. Beside an H, those must also match the metals that hold the electrons in our DFT code. If that leaves no O or no metal, the most changed one is added, which is that within 4 Å whose 1s level the defect moves most, up or down. In, Ga and Zn count as bonded to O within 2.65, 2.35 and 2.5 Å, and to H within 2.45, 2.2 and 2.25, and H to O within 1.3. An initial-state shift can have the wrong sign beside a defect: in our first 450 or so defects, r²SCAN's hole added 0.4 to 1.0 eV at a hydroxyl, and took 0.3 to 1.0 eV from a metal with trapped electrons, 0.2 ± 0.1 from a hydride's metal and 0.1 ± 0.2 from an O beside a vacancy. Beside a charged defect that was alone, with no free carriers, the shifts would be roughly 0.2 eV higher for each positive charge and lower for each negative one, which can be 100% of them, and that isn't added. The few drawn atoms leave the zero of the shifts with a hole unsure by about 0.04 eV, or 8% of a shift of 0.5 eV. In five defects' cells, a cutoff of 600 eV or four k-points moved r²SCAN's shifts by at most 0.01 eV, or 2% of their mean size. Between gases, such shifts were within about 5% of those of PySCF with all electrons, though each metal had only two or three gases. No larger cell was tried, and no second code has repeated a film. Against hydroxyls' measured O 1s shifts in eight crystalline hydroxides and oxyhydroxides, r²SCAN's were 14% (0.16 eV) off on average, mostly too small, which passes our bar of 25%. LAK's and HSE06's were 12% off. In amorphous InGaZnO₄, ZnGa₂O₄ and ZnAl₂O₄, seven separations of O 1s from a metal's line, less the same in that metal's own oxide, were 92% (0.23 eV) off in r²SCAN, which misses that bar, though the sources themselves scatter by 0.1 to 0.3 eV. The shifts of metal–metal bonds in GaSe and InSe had the right sign and were 33% too small, but are too few for a test. No shift at a vacancy or a hydride was checked."], "members": [{"member": "cell 1, site 143", "note": "Its form is shallow in r²SCAN, and may ionise in a larger cell. Its form is of a sort that in HSE06 is almost never as stable as charge +1, except in Ga-rich films with no In.", "r²SCAN": -0.01}, {"member": "cell 1, site 154", "note": "Its form is shallow in r²SCAN, and may ionise in a larger cell. Its form lies over another that a wider search found at its site. Its form is of a sort that in HSE06 is almost never as stable as charge +1, except in Ga-rich films with no In.", "r²SCAN": 0.07}, {"member": "cell 1, site 98", "note": "Its form is shallow in r²SCAN, and may ionise in a larger cell. Its form lies over another that a wider search found at its site. Its form is of a sort that in HSE06 is almost never as stable as charge +1, except in Ga-rich films with no In.", "r²SCAN": -0.11}, {"member": "cell 2, site 115", "note": "Its form is shallow in r²SCAN, and may ionise in a larger cell. Its form is of a sort that in HSE06 is almost never as stable as charge +1, except in Ga-rich films with no In.", "r²SCAN": 0.0}, {"member": "cell 2, site 94", "note": "Its form is shallow in r²SCAN, and may ionise in a larger cell. Its form is of a sort that in HSE06 is almost never as stable as charge +1, except in Ga-rich films with no In.", "r²SCAN": -0.02}, {"member": "cell 2, site 96", "note": "Its form is shallow in r²SCAN, and may ionise in a larger cell. Its form is of a sort that in HSE06 is almost never as stable as charge +1, except in Ga-rich films with no In.", "r²SCAN": 0.03}, {"member": "cell 3, site 136", "note": "Its form is shallow in r²SCAN, and may ionise in a larger cell. Its form is of a sort that in HSE06 is almost never as stable as charge +1, except in Ga-rich films with no In.", "r²SCAN": 0.02}, {"member": "cell 3, site 80", "note": "Its form is shallow in r²SCAN, and may ionise in a larger cell. Its form leaves a lasting rearrangement of the film. Its form lies over another that a wider search found at its site. Its form is of a sort that in HSE06 is almost never as stable as charge +1, except in Ga-rich films with no In."}, {"member": "cell 3, site 80, from a later search", "note": "Its form is shallow in r²SCAN, and may ionise in a larger cell. Its form is of a sort that in HSE06 is almost never as stable as charge +1, except in Ga-rich films with no In.", "r²SCAN": -0.1}, {"member": "cell 3, site 97", "note": "Its form is shallow in r²SCAN, and may ionise in a larger cell. Its form is of a sort that in HSE06 is almost never as stable as charge +1, except in Ga-rich films with no In.", "r²SCAN": -0.04}, {"member": "cell 4, site 102", "note": "Its form is shallow in r²SCAN, and may ionise in a larger cell. Its form is of a sort that in HSE06 is almost never as stable as charge +1, except in Ga-rich films with no In.", "r²SCAN": -0.04}, {"member": "cell 4, site 141", "note": "Its form is of a sort that in HSE06 is almost never as stable as charge +1, except in Ga-rich films with no In.", "r²SCAN": -0.02}, {"member": "cell 4, site 146", "note": "Its form is of a sort that in HSE06 is almost never as stable as charge +1, except in Ga-rich films with no In.", "r²SCAN": -0.04}, {"member": "cell 5, site 111", "note": "Its form is shallow in r²SCAN, and may ionise in a larger cell. Its form leaves a lasting rearrangement of the film. Its form is of a sort that in HSE06 is almost never as stable as charge +1, except in Ga-rich films with no In.", "r²SCAN": -0.05}, {"member": "cell 5, site 127", "note": "Its form is shallow in r²SCAN, and may ionise in a larger cell. Its form lies over another that a wider search found at its site. Its form is of a sort that in HSE06 is almost never as stable as charge +1, except in Ga-rich films with no In.", "r²SCAN": 0.06}, {"note": "Its form is shallow in r²SCAN, and may ionise in a larger cell. Its form lies over another that a wider search found at its site. Its form is of a sort that in HSE06 is almost never as stable as charge +1, except in Ga-rich films with no In.", "r²SCAN": -0.11}, {"member": "cell 5, site 74", "note": "Its form is shallow in r²SCAN, and may ionise in a larger cell. Its form lies over another that a wider search found at its site. Its form is of a sort that in HSE06 is almost never as stable as charge +1, except in Ga-rich films with no In.", "r²SCAN": -0.1}, {"member": "cell 6, site 117", "note": "Its form is shallow in r²SCAN, and may ionise in a larger cell. Its form leaves a lasting rearrangement of the film. Its form is of a sort that in HSE06 is almost never as stable as charge +1, except in Ga-rich films with no In.", "r²SCAN": 0.0}, {"member": "cell 6, site 130", "note": "Its form is shallow in r²SCAN, and may ionise in a larger cell. Its form leaves a lasting rearrangement of the film. Its form lies over another that a wider search found at its site. Its form is of a sort that in HSE06 is almost never as stable as charge +1, except in Ga-rich films with no In.", "r²SCAN": -0.3}, {"member": "cell 6, site 146", "note": "Its form is shallow in r²SCAN, and may ionise in a larger cell. Its form lies over another that a wider search found at its site. Its form is of a sort that in HSE06 is almost never as stable as charge +1, except in Ga-rich films with no In.", "r²SCAN": -0.05}, {"member": "cell 6, site 146, from a later search", "note": "Its form is shallow in r²SCAN, and may ionise in a larger cell. Its form is of a sort that in HSE06 is almost never as stable as charge +1, except in Ga-rich films with no In.", "r²SCAN": -0.05}, {"member": "cell 7, site 103", "note": "Its form is shallow in r²SCAN, and may ionise in a larger cell. Its form lies over another that a wider search found at its site. Its form is of a sort that in HSE06 is almost never as stable as charge +1, except in Ga-rich films with no In."}, {"member": "cell 7, site 108", "note": "Its form is shallow in r²SCAN, and may ionise in a larger cell. Its form is of a sort that in HSE06 is almost never as stable as charge +1, except in Ga-rich films with no In.", "r²SCAN": -0.07}, {"member": "cell 7, site 140", "note": "Its form is shallow in r²SCAN, and may ionise in a larger cell. Its form is of a sort that in HSE06 is almost never as stable as charge +1, except in Ga-rich films with no In.", "r²SCAN": -0.1}]}, {"quantity": "the change from the perfect film in the number of the cell's O with an initial-state shift of over +0.8 eV at charge −1 (with two electrons trapped on metals)", "methods_and_checks": ["Plane-wave PAW DFT in VASP 6.6.1, with the potentials In_d, Ga_d_GW, Zn, O and H, at 450 eV, in a periodic amorphous cell of about 72 metal atoms, made self-consistent at the one k-point (¼, ¼, ¼). Each run begins with a rough one in PBEsol, which in a charged cell gives a BRMIX warning, as it starts from neutral atoms. Every run is a single point at a structure that r²SCAN relaxed in our DFT code, in a cell that a learned potential had quenched. A defect's structure is a minimum from a search about one site. It needn't be the lowest there, nor its charge the stable one. The cell has one defect for about 100 O, and a uniform background cancels any charge. Its O are matched to the perfect film's by the least movement, which also names any vacant site, and a distance from the defect is from the nearest of that site and its H. r²SCAN and LAK are meta-GGAs, and HSE06 is a screened hybrid. A shift is a core electron's binding energy, as XPS sees it, less its element's mean in the perfect cell. An initial-state shift has no hole, and is that of the depth of r²SCAN's 1s level, for the metals too. A shift with the hole comes from the cost in total energy of taking an electron from one atom's O 1s, In 3d, Ga 2p or Zn 2p shell and out of the cell, while the valence electrons relax, without spin, and the atoms and the other core electrons are held. That cost less the 1s level's depth is set against its mean over eight O, or two atoms of that metal, drawn at random from the perfect cell, and the difference is added to the initial-state shift. A defect's cell is aligned with the perfect one on the levels of the half of the atoms that lie furthest from the defect. The atoms described are any hydroxyl's O, the nearest metal to any H on metal and, where electrons are trapped, the nearby metal or pair of metals whose spheres gain most s electrons in r²SCAN. Beside an H, those must also match the metals that hold the electrons in our DFT code. If that leaves no O or no metal, the most changed one is added, which is that within 4 Å whose 1s level the defect moves most, up or down. In, Ga and Zn count as bonded to O within 2.65, 2.35 and 2.5 Å, and to H within 2.45, 2.2 and 2.25, and H to O within 1.3. An initial-state shift can have the wrong sign beside a defect: in our first 450 or so defects, r²SCAN's hole added 0.4 to 1.0 eV at a hydroxyl, and took 0.3 to 1.0 eV from a metal with trapped electrons, 0.2 ± 0.1 from a hydride's metal and 0.1 ± 0.2 from an O beside a vacancy. Beside a charged defect that was alone, with no free carriers, the shifts would be roughly 0.2 eV higher for each positive charge and lower for each negative one, which can be 100% of them, and that isn't added. The few drawn atoms leave the zero of the shifts with a hole unsure by about 0.04 eV, or 8% of a shift of 0.5 eV. In five defects' cells, a cutoff of 600 eV or four k-points moved r²SCAN's shifts by at most 0.01 eV, or 2% of their mean size. Between gases, such shifts were within about 5% of those of PySCF with all electrons, though each metal had only two or three gases. No larger cell was tried, and no second code has repeated a film. Against hydroxyls' measured O 1s shifts in eight crystalline hydroxides and oxyhydroxides, r²SCAN's were 14% (0.16 eV) off on average, mostly too small, which passes our bar of 25%. LAK's and HSE06's were 12% off. In amorphous InGaZnO₄, ZnGa₂O₄ and ZnAl₂O₄, seven separations of O 1s from a metal's line, less the same in that metal's own oxide, were 92% (0.23 eV) off in r²SCAN, which misses that bar, though the sources themselves scatter by 0.1 to 0.3 eV. The shifts of metal–metal bonds in GaSe and InSe had the right sign and were 33% too small, but are too few for a test. No shift at a vacancy or a hydride was checked."], "members": [{"member": "cell 1, site 143", "note": "Its form is shallow in r²SCAN, and may ionise in a larger cell. Its form is of a sort that in HSE06 is almost never as stable as charge +1, except in Ga-rich films with no In.", "r²SCAN": 0.0}, {"member": "cell 1, site 154", "note": "Its form is shallow in r²SCAN, and may ionise in a larger cell. Its form lies over another that a wider search found at its site. Its form is of a sort that in HSE06 is almost never as stable as charge +1, except in Ga-rich films with no In.", "r²SCAN": 0.0}, {"member": "cell 1, site 98", "note": "Its form is shallow in r²SCAN, and may ionise in a larger cell. Its form lies over another that a wider search found at its site. Its form is of a sort that in HSE06 is almost never as stable as charge +1, except in Ga-rich films with no In.", "r²SCAN": 0.0}, {"member": "cell 2, site 115", "note": "Its form is shallow in r²SCAN, and may ionise in a larger cell. Its form is of a sort that in HSE06 is almost never as stable as charge +1, except in Ga-rich films with no In.", "r²SCAN": 0.0}, {"member": "cell 2, site 94", "note": "Its form is shallow in r²SCAN, and may ionise in a larger cell. Its form is of a sort that in HSE06 is almost never as stable as charge +1, except in Ga-rich films with no In.", "r²SCAN": 0.0}, {"member": "cell 2, site 96", "note": "Its form is shallow in r²SCAN, and may ionise in a larger cell. Its form is of a sort that in HSE06 is almost never as stable as charge +1, except in Ga-rich films with no In.", "r²SCAN": 1.0}, {"member": "cell 3, site 136", "note": "Its form is shallow in r²SCAN, and may ionise in a larger cell. Its form is of a sort that in HSE06 is almost never as stable as charge +1, except in Ga-rich films with no In.", "r²SCAN": 1.0}, {"member": "cell 3, site 80", "note": "Its form is shallow in r²SCAN, and may ionise in a larger cell. Its form leaves a lasting rearrangement of the film. Its form lies over another that a wider search found at its site. Its form is of a sort that in HSE06 is almost never as stable as charge +1, except in Ga-rich films with no In.", "r²SCAN": 0.0}, {"member": "cell 3, site 80, from a later search", "note": "Its form is shallow in r²SCAN, and may ionise in a larger cell. Its form is of a sort that in HSE06 is almost never as stable as charge +1, except in Ga-rich films with no In.", "r²SCAN": 0.0}, {"member": "cell 3, site 97", "note": "Its form is shallow in r²SCAN, and may ionise in a larger cell. Its form is of a sort that in HSE06 is almost never as stable as charge +1, except in Ga-rich films with no In.", "r²SCAN": 0.0}, {"member": "cell 4, site 102", "note": "Its form is shallow in r²SCAN, and may ionise in a larger cell. Its form is of a sort that in HSE06 is almost never as stable as charge +1, except in Ga-rich films with no In.", "r²SCAN": 0.0}, {"member": "cell 4, site 141", "note": "Its form is of a sort that in HSE06 is almost never as stable as charge +1, except in Ga-rich films with no In.", "r²SCAN": 0.0}, {"member": "cell 4, site 146", "note": "Its form is of a sort that in HSE06 is almost never as stable as charge +1, except in Ga-rich films with no In.", "r²SCAN": 0.0}, {"member": "cell 5, site 111", "note": "Its form is shallow in r²SCAN, and may ionise in a larger cell. Its form leaves a lasting rearrangement of the film. Its form is of a sort that in HSE06 is almost never as stable as charge +1, except in Ga-rich films with no In.", "r²SCAN": 0.0}, {"member": "cell 5, site 127", "note": "Its form is shallow in r²SCAN, and may ionise in a larger cell. Its form lies over another that a wider search found at its site. Its form is of a sort that in HSE06 is almost never as stable as charge +1, except in Ga-rich films with no In.", "r²SCAN": 0.0}, {"note": "Its form is shallow in r²SCAN, and may ionise in a larger cell. Its form lies over another that a wider search found at its site. Its form is of a sort that in HSE06 is almost never as stable as charge +1, except in Ga-rich films with no In.", "r²SCAN": 0.0}, {"member": "cell 5, site 74", "note": "Its form is shallow in r²SCAN, and may ionise in a larger cell. Its form lies over another that a wider search found at its site. Its form is of a sort that in HSE06 is almost never as stable as charge +1, except in Ga-rich films with no In.", "r²SCAN": 0.0}, {"member": "cell 6, site 117", "note": "Its form is shallow in r²SCAN, and may ionise in a larger cell. Its form leaves a lasting rearrangement of the film. Its form is of a sort that in HSE06 is almost never as stable as charge +1, except in Ga-rich films with no In.", "r²SCAN": 0.0}, {"member": "cell 6, site 130", "note": "Its form is shallow in r²SCAN, and may ionise in a larger cell. Its form leaves a lasting rearrangement of the film. Its form lies over another that a wider search found at its site. Its form is of a sort that in HSE06 is almost never as stable as charge +1, except in Ga-rich films with no In.", "r²SCAN": 0.0}, {"member": "cell 6, site 146", "note": "Its form is shallow in r²SCAN, and may ionise in a larger cell. Its form lies over another that a wider search found at its site. Its form is of a sort that in HSE06 is almost never as stable as charge +1, except in Ga-rich films with no In.", "r²SCAN": 0.0}, {"member": "cell 6, site 146, from a later search", "note": "Its form is shallow in r²SCAN, and may ionise in a larger cell. Its form is of a sort that in HSE06 is almost never as stable as charge +1, except in Ga-rich films with no In.", "r²SCAN": 0.0}, {"member": "cell 7, site 103", "note": "Its form is shallow in r²SCAN, and may ionise in a larger cell. Its form lies over another that a wider search found at its site. Its form is of a sort that in HSE06 is almost never as stable as charge +1, except in Ga-rich films with no In.", "r²SCAN": 0.0}, {"member": "cell 7, site 108", "note": "Its form is shallow in r²SCAN, and may ionise in a larger cell. Its form is of a sort that in HSE06 is almost never as stable as charge +1, except in Ga-rich films with no In.", "r²SCAN": 0.0}, {"member": "cell 7, site 140", "note": "Its form is shallow in r²SCAN, and may ionise in a larger cell. Its form is of a sort that in HSE06 is almost never as stable as charge +1, except in Ga-rich films with no In.", "r²SCAN": 0.0}]}, {"quantity": "the change from the perfect film in the mean initial-state shift of the O within 4 Å of the defect at charge +1, in eV", "methods_and_checks": ["Plane-wave PAW DFT in VASP 6.6.1, with the potentials In_d, Ga_d_GW, Zn, O and H, at 450 eV, in a periodic amorphous cell of about 72 metal atoms, made self-consistent at the one k-point (¼, ¼, ¼). Each run begins with a rough one in PBEsol, which in a charged cell gives a BRMIX warning, as it starts from neutral atoms. Every run is a single point at a structure that r²SCAN relaxed in our DFT code, in a cell that a learned potential had quenched. A defect's structure is a minimum from a search about one site. It needn't be the lowest there, nor its charge the stable one. The cell has one defect for about 100 O, and a uniform background cancels any charge. Its O are matched to the perfect film's by the least movement, which also names any vacant site, and a distance from the defect is from the nearest of that site and its H. r²SCAN and LAK are meta-GGAs, and HSE06 is a screened hybrid. A shift is a core electron's binding energy, as XPS sees it, less its element's mean in the perfect cell. An initial-state shift has no hole, and is that of the depth of r²SCAN's 1s level, for the metals too. A shift with the hole comes from the cost in total energy of taking an electron from one atom's O 1s, In 3d, Ga 2p or Zn 2p shell and out of the cell, while the valence electrons relax, without spin, and the atoms and the other core electrons are held. That cost less the 1s level's depth is set against its mean over eight O, or two atoms of that metal, drawn at random from the perfect cell, and the difference is added to the initial-state shift. A defect's cell is aligned with the perfect one on the levels of the half of the atoms that lie furthest from the defect. The atoms described are any hydroxyl's O, the nearest metal to any H on metal and, where electrons are trapped, the nearby metal or pair of metals whose spheres gain most s electrons in r²SCAN. Beside an H, those must also match the metals that hold the electrons in our DFT code. If that leaves no O or no metal, the most changed one is added, which is that within 4 Å whose 1s level the defect moves most, up or down. In, Ga and Zn count as bonded to O within 2.65, 2.35 and 2.5 Å, and to H within 2.45, 2.2 and 2.25, and H to O within 1.3. An initial-state shift can have the wrong sign beside a defect: in our first 450 or so defects, r²SCAN's hole added 0.4 to 1.0 eV at a hydroxyl, and took 0.3 to 1.0 eV from a metal with trapped electrons, 0.2 ± 0.1 from a hydride's metal and 0.1 ± 0.2 from an O beside a vacancy. Beside a charged defect that was alone, with no free carriers, the shifts would be roughly 0.2 eV higher for each positive charge and lower for each negative one, which can be 100% of them, and that isn't added. The few drawn atoms leave the zero of the shifts with a hole unsure by about 0.04 eV, or 8% of a shift of 0.5 eV. In five defects' cells, a cutoff of 600 eV or four k-points moved r²SCAN's shifts by at most 0.01 eV, or 2% of their mean size. Between gases, such shifts were within about 5% of those of PySCF with all electrons, though each metal had only two or three gases. No larger cell was tried, and no second code has repeated a film. Against hydroxyls' measured O 1s shifts in eight crystalline hydroxides and oxyhydroxides, r²SCAN's were 14% (0.16 eV) off on average, mostly too small, which passes our bar of 25%. LAK's and HSE06's were 12% off. In amorphous InGaZnO₄, ZnGa₂O₄ and ZnAl₂O₄, seven separations of O 1s from a metal's line, less the same in that metal's own oxide, were 92% (0.23 eV) off in r²SCAN, which misses that bar, though the sources themselves scatter by 0.1 to 0.3 eV. The shifts of metal–metal bonds in GaSe and InSe had the right sign and were 33% too small, but are too few for a test. No shift at a vacancy or a hydride was checked."], "members": [{"member": "cell 1, site 143", "r²SCAN": 0.21}, {"member": "cell 1, site 154", "r²SCAN": 0.15}, {"member": "cell 1, site 98", "r²SCAN": 0.08}, {"member": "cell 2, site 115", "r²SCAN": 0.09}, {"member": "cell 2, site 94", "note": "Its form leaves a lasting rearrangement of the film.", "r²SCAN": -0.08}, {"member": "cell 2, site 96"}, {"member": "cell 3, site 136", "note": "Its form leaves a lasting rearrangement of the film.", "r²SCAN": -0.07}, {"member": "cell 3, site 80", "r²SCAN": 0.16}, {"member": "cell 3, site 97", "r²SCAN": 0.02}, {"member": "cell 4, site 102", "r²SCAN": -0.03}, {"member": "cell 4, site 141", "note": "Its form leaves a lasting rearrangement of the film.", "r²SCAN": 0.06}, {"member": "cell 4, site 146", "r²SCAN": 0.15}, {"member": "cell 5, site 111", "note": "Its form leaves a lasting rearrangement of the film.", "r²SCAN": -0.11}, {"member": "cell 5, site 127", "r²SCAN": 0.09}, {"member": "cell 5, site 74", "r²SCAN": 0.08}, {"member": "cell 6, site 117", "r²SCAN": 0.04}, {"member": "cell 6, site 130", "r²SCAN": -0.07}, {"member": "cell 6, site 146"}, {"member": "cell 7, site 103", "r²SCAN": 0.06}, {"member": "cell 7, site 108", "r²SCAN": 0.06}, {"member": "cell 7, site 140", "r²SCAN": 0.02}]}, {"quantity": "the change from the perfect film in the number of the cell's O with an initial-state shift of over +0.8 eV at charge +1", "methods_and_checks": ["Plane-wave PAW DFT in VASP 6.6.1, with the potentials In_d, Ga_d_GW, Zn, O and H, at 450 eV, in a periodic amorphous cell of about 72 metal atoms, made self-consistent at the one k-point (¼, ¼, ¼). Each run begins with a rough one in PBEsol, which in a charged cell gives a BRMIX warning, as it starts from neutral atoms. Every run is a single point at a structure that r²SCAN relaxed in our DFT code, in a cell that a learned potential had quenched. A defect's structure is a minimum from a search about one site. It needn't be the lowest there, nor its charge the stable one. The cell has one defect for about 100 O, and a uniform background cancels any charge. Its O are matched to the perfect film's by the least movement, which also names any vacant site, and a distance from the defect is from the nearest of that site and its H. r²SCAN and LAK are meta-GGAs, and HSE06 is a screened hybrid. A shift is a core electron's binding energy, as XPS sees it, less its element's mean in the perfect cell. An initial-state shift has no hole, and is that of the depth of r²SCAN's 1s level, for the metals too. A shift with the hole comes from the cost in total energy of taking an electron from one atom's O 1s, In 3d, Ga 2p or Zn 2p shell and out of the cell, while the valence electrons relax, without spin, and the atoms and the other core electrons are held. That cost less the 1s level's depth is set against its mean over eight O, or two atoms of that metal, drawn at random from the perfect cell, and the difference is added to the initial-state shift. A defect's cell is aligned with the perfect one on the levels of the half of the atoms that lie furthest from the defect. The atoms described are any hydroxyl's O, the nearest metal to any H on metal and, where electrons are trapped, the nearby metal or pair of metals whose spheres gain most s electrons in r²SCAN. Beside an H, those must also match the metals that hold the electrons in our DFT code. If that leaves no O or no metal, the most changed one is added, which is that within 4 Å whose 1s level the defect moves most, up or down. In, Ga and Zn count as bonded to O within 2.65, 2.35 and 2.5 Å, and to H within 2.45, 2.2 and 2.25, and H to O within 1.3. An initial-state shift can have the wrong sign beside a defect: in our first 450 or so defects, r²SCAN's hole added 0.4 to 1.0 eV at a hydroxyl, and took 0.3 to 1.0 eV from a metal with trapped electrons, 0.2 ± 0.1 from a hydride's metal and 0.1 ± 0.2 from an O beside a vacancy. Beside a charged defect that was alone, with no free carriers, the shifts would be roughly 0.2 eV higher for each positive charge and lower for each negative one, which can be 100% of them, and that isn't added. The few drawn atoms leave the zero of the shifts with a hole unsure by about 0.04 eV, or 8% of a shift of 0.5 eV. In five defects' cells, a cutoff of 600 eV or four k-points moved r²SCAN's shifts by at most 0.01 eV, or 2% of their mean size. Between gases, such shifts were within about 5% of those of PySCF with all electrons, though each metal had only two or three gases. No larger cell was tried, and no second code has repeated a film. Against hydroxyls' measured O 1s shifts in eight crystalline hydroxides and oxyhydroxides, r²SCAN's were 14% (0.16 eV) off on average, mostly too small, which passes our bar of 25%. LAK's and HSE06's were 12% off. In amorphous InGaZnO₄, ZnGa₂O₄ and ZnAl₂O₄, seven separations of O 1s from a metal's line, less the same in that metal's own oxide, were 92% (0.23 eV) off in r²SCAN, which misses that bar, though the sources themselves scatter by 0.1 to 0.3 eV. The shifts of metal–metal bonds in GaSe and InSe had the right sign and were 33% too small, but are too few for a test. No shift at a vacancy or a hydride was checked."], "members": [{"member": "cell 1, site 143", "r²SCAN": 0.0}, {"member": "cell 1, site 154", "r²SCAN": 0.0}, {"member": "cell 1, site 98", "r²SCAN": 0.0}, {"member": "cell 2, site 115", "r²SCAN": 0.0}, {"member": "cell 2, site 94", "note": "Its form leaves a lasting rearrangement of the film.", "r²SCAN": 0.0}, {"member": "cell 2, site 96", "r²SCAN": 0.0}, {"member": "cell 3, site 136", "note": "Its form leaves a lasting rearrangement of the film.", "r²SCAN": 0.0}, {"member": "cell 3, site 80", "r²SCAN": 0.0}, {"member": "cell 3, site 97", "r²SCAN": 0.0}, {"member": "cell 4, site 102", "r²SCAN": 0.0}, {"member": "cell 4, site 141", "note": "Its form leaves a lasting rearrangement of the film.", "r²SCAN": 0.0}, {"member": "cell 4, site 146", "r²SCAN": 0.0}, {"member": "cell 5, site 111", "note": "Its form leaves a lasting rearrangement of the film.", "r²SCAN": 0.0}, {"member": "cell 5, site 127", "r²SCAN": 1.0}, {"member": "cell 5, site 74", "r²SCAN": 0.0}, {"member": "cell 6, site 117", "r²SCAN": 0.0}, {"member": "cell 6, site 130", "r²SCAN": 0.0}, {"member": "cell 6, site 146", "r²SCAN": 0.0}, {"member": "cell 7, site 103", "r²SCAN": 0.0}, {"member": "cell 7, site 108", "r²SCAN": 0.0}, {"member": "cell 7, site 140", "r²SCAN": 0.0}]}, {"quantity": "the In 3d shift of a metal with a share of the trapped electrons at charge −1 (with two electrons trapped on metals), with the hole, in eV", "methods_and_checks": ["Plane-wave PAW DFT in VASP 6.6.1, with the potentials In_d, Ga_d_GW, Zn, O and H, at 450 eV, in a periodic amorphous cell of about 72 metal atoms, made self-consistent at the one k-point (¼, ¼, ¼). Each run begins with a rough one in PBEsol, which in a charged cell gives a BRMIX warning, as it starts from neutral atoms. Every run is a single point at a structure that r²SCAN relaxed in our DFT code, in a cell that a learned potential had quenched. A defect's structure is a minimum from a search about one site. It needn't be the lowest there, nor its charge the stable one. The cell has one defect for about 100 O, and a uniform background cancels any charge. Its O are matched to the perfect film's by the least movement, which also names any vacant site, and a distance from the defect is from the nearest of that site and its H. r²SCAN and LAK are meta-GGAs, and HSE06 is a screened hybrid. A shift is a core electron's binding energy, as XPS sees it, less its element's mean in the perfect cell. An initial-state shift has no hole, and is that of the depth of r²SCAN's 1s level, for the metals too. A shift with the hole comes from the cost in total energy of taking an electron from one atom's O 1s, In 3d, Ga 2p or Zn 2p shell and out of the cell, while the valence electrons relax, without spin, and the atoms and the other core electrons are held. That cost less the 1s level's depth is set against its mean over eight O, or two atoms of that metal, drawn at random from the perfect cell, and the difference is added to the initial-state shift. A defect's cell is aligned with the perfect one on the levels of the half of the atoms that lie furthest from the defect. The atoms described are any hydroxyl's O, the nearest metal to any H on metal and, where electrons are trapped, the nearby metal or pair of metals whose spheres gain most s electrons in r²SCAN. Beside an H, those must also match the metals that hold the electrons in our DFT code. If that leaves no O or no metal, the most changed one is added, which is that within 4 Å whose 1s level the defect moves most, up or down. In, Ga and Zn count as bonded to O within 2.65, 2.35 and 2.5 Å, and to H within 2.45, 2.2 and 2.25, and H to O within 1.3. An initial-state shift can have the wrong sign beside a defect: in our first 450 or so defects, r²SCAN's hole added 0.4 to 1.0 eV at a hydroxyl, and took 0.3 to 1.0 eV from a metal with trapped electrons, 0.2 ± 0.1 from a hydride's metal and 0.1 ± 0.2 from an O beside a vacancy. Beside a charged defect that was alone, with no free carriers, the shifts would be roughly 0.2 eV higher for each positive charge and lower for each negative one, which can be 100% of them, and that isn't added. The few drawn atoms leave the zero of the shifts with a hole unsure by about 0.04 eV, or 8% of a shift of 0.5 eV. In five defects' cells, a cutoff of 600 eV or four k-points moved r²SCAN's shifts by at most 0.01 eV, or 2% of their mean size. Between gases, such shifts were within about 5% of those of PySCF with all electrons, though each metal had only two or three gases. No larger cell was tried, and no second code has repeated a film. Against hydroxyls' measured O 1s shifts in eight crystalline hydroxides and oxyhydroxides, r²SCAN's were 14% (0.16 eV) off on average, mostly too small, which passes our bar of 25%. LAK's and HSE06's were 12% off. In amorphous InGaZnO₄, ZnGa₂O₄ and ZnAl₂O₄, seven separations of O 1s from a metal's line, less the same in that metal's own oxide, were 92% (0.23 eV) off in r²SCAN, which misses that bar, though the sources themselves scatter by 0.1 to 0.3 eV. The shifts of metal–metal bonds in GaSe and InSe had the right sign and were 33% too small, but are too few for a test. No shift at a vacancy or a hydride was checked."], "members": [{"member": "cell 1, site 143, In 21 (5 O)", "note": "Its form is shallow in r²SCAN, and may ionise in a larger cell. Its form is of a sort that in HSE06 is almost never as stable as charge +1, except in Ga-rich films with no In.", "r²SCAN": -0.78, "LAK": -0.82, "HSE06": -0.88}, {"member": "cell 1, site 143, In 5 (4 O)", "note": "Its form is shallow in r²SCAN, and may ionise in a larger cell. Its form is of a sort that in HSE06 is almost never as stable as charge +1, except in Ga-rich films with no In.", "r²SCAN": -0.69, "LAK": -0.73, "HSE06": -0.79}, {"member": "cell 1, site 154, In 14 (4 O and 1 H)", "note": "Its form is shallow in r²SCAN, and may ionise in a larger cell. Its form lies over another that a wider search found at its site. Its form is of a sort that in HSE06 is almost never as stable as charge +1, except in Ga-rich films with no In.", "LAK": -0.36, "HSE06": -0.44}, {"member": "cell 1, site 154, In 22 (4 O)", "note": "Its form is shallow in r²SCAN, and may ionise in a larger cell. Its form lies over another that a wider search found at its site. Its form is of a sort that in HSE06 is almost never as stable as charge +1, except in Ga-rich films with no In.", "r²SCAN": -0.66, "LAK": -0.71, "HSE06": -0.81}, {"member": "cell 1, site 98, In 13 (5 O)", "note": "Its form is shallow in r²SCAN, and may ionise in a larger cell. Its form lies over another that a wider search found at its site. Its form is of a sort that in HSE06 is almost never as stable as charge +1, except in Ga-rich films with no In.", "r²SCAN": -0.46, "LAK": -0.51, "HSE06": -0.5}, {"member": "cell 1, site 98, In 9 (3 O and 1 H)", "note": "Its form is shallow in r²SCAN, and may ionise in a larger cell. Its form lies over another that a wider search found at its site. Its form is of a sort that in HSE06 is almost never as stable as charge +1, except in Ga-rich films with no In.", "r²SCAN": -0.37, "LAK": -0.35, "HSE06": -0.41}, {"member": "cell 2, site 115, In 17 (4 O)", "note": "Its form is shallow in r²SCAN, and may ionise in a larger cell. Its form is of a sort that in HSE06 is almost never as stable as charge +1, except in Ga-rich films with no In.", "r²SCAN": -0.69, "LAK": -0.74, "HSE06": -0.86}, {"member": "cell 2, site 115, In 5 (4 O)", "note": "Its form is shallow in r²SCAN, and may ionise in a larger cell. Its form is of a sort that in HSE06 is almost never as stable as charge +1, except in Ga-rich films with no In.", "r²SCAN": -0.53, "LAK": -0.61, "HSE06": -0.68}, {"member": "cell 2, site 94, In 23 (4 O)", "note": "Its form is shallow in r²SCAN, and may ionise in a larger cell. Its form is of a sort that in HSE06 is almost never as stable as charge +1, except in Ga-rich films with no In.", "r²SCAN": -0.58, "LAK": -0.59, "HSE06": -0.7}, {"member": "cell 2, site 96, In 18 (4 O and 1 H)", "note": "Its form is shallow in r²SCAN, and may ionise in a larger cell. Its form is of a sort that in HSE06 is almost never as stable as charge +1, except in Ga-rich films with no In.", "r²SCAN": -0.02, "LAK": -0.03, "HSE06": -0.08}, {"member": "cell 2, site 96, In 6 (4 O)", "note": "Its form is shallow in r²SCAN, and may ionise in a larger cell. Its form is of a sort that in HSE06 is almost never as stable as charge +1, except in Ga-rich films with no In.", "r²SCAN": -0.3, "LAK": -0.37, "HSE06": -0.36}, {"member": "cell 3, site 136, In 20 (4 O)", "note": "Its form is shallow in r²SCAN, and may ionise in a larger cell. Its form is of a sort that in HSE06 is almost never as stable as charge +1, except in Ga-rich films with no In.", "r²SCAN": -0.58, "LAK": -0.61, "HSE06": -0.68}, {"member": "cell 3, site 80, In 11 (3 O)", "note": "Its form is shallow in r²SCAN, and may ionise in a larger cell. Its form leaves a lasting rearrangement of the film. Its form lies over another that a wider search found at its site. Its form is of a sort that in HSE06 is almost never as stable as charge +1, except in Ga-rich films with no In."}, {"member": "cell 3, site 97, In 21 (4 O)", "note": "Its form is shallow in r²SCAN, and may ionise in a larger cell. Its form is of a sort that in HSE06 is almost never as stable as charge +1, except in Ga-rich films with no In.", "LAK": -0.8}, {"member": "cell 4, site 146, In 13 (4 O)", "note": "Its form is of a sort that in HSE06 is almost never as stable as charge +1, except in Ga-rich films with no In.", "r²SCAN": 0.0, "LAK": 0.01, "HSE06": -0.03}, {"member": "cell 5, site 111, In 14 (4 O)", "note": "Its form is shallow in r²SCAN, and may ionise in a larger cell. Its form leaves a lasting rearrangement of the film. Its form is of a sort that in HSE06 is almost never as stable as charge +1, except in Ga-rich films with no In.", "HSE06": -0.14}, {"member": "cell 5, site 74, In 5 (3 O)", "note": "Its form is shallow in r²SCAN, and may ionise in a larger cell. Its form lies over another that a wider search found at its site. Its form is of a sort that in HSE06 is almost never as stable as charge +1, except in Ga-rich films with no In.", "r²SCAN": -0.23}, {"member": "cell 6, site 117, In 3 (3 O)", "note": "Its form is shallow in r²SCAN, and may ionise in a larger cell. Its form leaves a lasting rearrangement of the film. Its form is of a sort that in HSE06 is almost never as stable as charge +1, except in Ga-rich films with no In.", "r²SCAN": -0.61, "LAK": -0.62, "HSE06": -0.72}, {"member": "cell 6, site 130, In 8 (3 O)", "note": "Its form is shallow in r²SCAN, and may ionise in a larger cell. Its form leaves a lasting rearrangement of the film. Its form lies over another that a wider search found at its site. Its form is of a sort that in HSE06 is almost never as stable as charge +1, except in Ga-rich films with no In.", "r²SCAN": -0.65, "LAK": -0.69, "HSE06": -0.72}, {"member": "cell 6, site 146, In 19 (3 O)", "note": "Its form is shallow in r²SCAN, and may ionise in a larger cell. Its form lies over another that a wider search found at its site. Its form is of a sort that in HSE06 is almost never as stable as charge +1, except in Ga-rich films with no In.", "r²SCAN": -0.46, "LAK": -0.48, "HSE06": -0.5}, {"member": "cell 6, site 146, from a later search, In 19 (3 O)", "note": "Its form is shallow in r²SCAN, and may ionise in a larger cell. Its form is of a sort that in HSE06 is almost never as stable as charge +1, except in Ga-rich films with no In.", "r²SCAN": -0.44, "LAK": -0.45, "HSE06": -0.49}]}, {"quantity": "the O 1s shift of the most changed O within 4 Å at charge −1 (with two electrons trapped on metals), with the hole, in eV", "methods_and_checks": ["Plane-wave PAW DFT in VASP 6.6.1, with the potentials In_d, Ga_d_GW, Zn, O and H, at 450 eV, in a periodic amorphous cell of about 72 metal atoms, made self-consistent at the one k-point (¼, ¼, ¼). Each run begins with a rough one in PBEsol, which in a charged cell gives a BRMIX warning, as it starts from neutral atoms. Every run is a single point at a structure that r²SCAN relaxed in our DFT code, in a cell that a learned potential had quenched. A defect's structure is a minimum from a search about one site. It needn't be the lowest there, nor its charge the stable one. The cell has one defect for about 100 O, and a uniform background cancels any charge. Its O are matched to the perfect film's by the least movement, which also names any vacant site, and a distance from the defect is from the nearest of that site and its H. r²SCAN and LAK are meta-GGAs, and HSE06 is a screened hybrid. A shift is a core electron's binding energy, as XPS sees it, less its element's mean in the perfect cell. An initial-state shift has no hole, and is that of the depth of r²SCAN's 1s level, for the metals too. A shift with the hole comes from the cost in total energy of taking an electron from one atom's O 1s, In 3d, Ga 2p or Zn 2p shell and out of the cell, while the valence electrons relax, without spin, and the atoms and the other core electrons are held. That cost less the 1s level's depth is set against its mean over eight O, or two atoms of that metal, drawn at random from the perfect cell, and the difference is added to the initial-state shift. A defect's cell is aligned with the perfect one on the levels of the half of the atoms that lie furthest from the defect. The atoms described are any hydroxyl's O, the nearest metal to any H on metal and, where electrons are trapped, the nearby metal or pair of metals whose spheres gain most s electrons in r²SCAN. Beside an H, those must also match the metals that hold the electrons in our DFT code. If that leaves no O or no metal, the most changed one is added, which is that within 4 Å whose 1s level the defect moves most, up or down. In, Ga and Zn count as bonded to O within 2.65, 2.35 and 2.5 Å, and to H within 2.45, 2.2 and 2.25, and H to O within 1.3. An initial-state shift can have the wrong sign beside a defect: in our first 450 or so defects, r²SCAN's hole added 0.4 to 1.0 eV at a hydroxyl, and took 0.3 to 1.0 eV from a metal with trapped electrons, 0.2 ± 0.1 from a hydride's metal and 0.1 ± 0.2 from an O beside a vacancy. Beside a charged defect that was alone, with no free carriers, the shifts would be roughly 0.2 eV higher for each positive charge and lower for each negative one, which can be 100% of them, and that isn't added. The few drawn atoms leave the zero of the shifts with a hole unsure by about 0.04 eV, or 8% of a shift of 0.5 eV. In five defects' cells, a cutoff of 600 eV or four k-points moved r²SCAN's shifts by at most 0.01 eV, or 2% of their mean size. Between gases, such shifts were within about 5% of those of PySCF with all electrons, though each metal had only two or three gases. No larger cell was tried, and no second code has repeated a film. Against hydroxyls' measured O 1s shifts in eight crystalline hydroxides and oxyhydroxides, r²SCAN's were 14% (0.16 eV) off on average, mostly too small, which passes our bar of 25%. LAK's and HSE06's were 12% off. In amorphous InGaZnO₄, ZnGa₂O₄ and ZnAl₂O₄, seven separations of O 1s from a metal's line, less the same in that metal's own oxide, were 92% (0.23 eV) off in r²SCAN, which misses that bar, though the sources themselves scatter by 0.1 to 0.3 eV. The shifts of metal–metal bonds in GaSe and InSe had the right sign and were 33% too small, but are too few for a test. No shift at a vacancy or a hydride was checked."], "members": [{"member": "cell 1, site 143, O 141 (In2Zn)", "note": "Its form is shallow in r²SCAN, and may ionise in a larger cell. Its form is of a sort that in HSE06 is almost never as stable as charge +1, except in Ga-rich films with no In.", "r²SCAN": -0.56, "LAK": -0.59, "HSE06": -0.61}, {"member": "cell 1, site 154, O 114 (InZn3)", "note": "Its form is shallow in r²SCAN, and may ionise in a larger cell. Its form lies over another that a wider search found at its site. Its form is of a sort that in HSE06 is almost never as stable as charge +1, except in Ga-rich films with no In.", "r²SCAN": 0.36, "LAK": 0.34, "HSE06": 0.37}, {"member": "cell 1, site 98, O 82 (InZn4)", "note": "Its form is shallow in r²SCAN, and may ionise in a larger cell. Its form lies over another that a wider search found at its site. Its form is of a sort that in HSE06 is almost never as stable as charge +1, except in Ga-rich films with no In.", "r²SCAN": 0.06, "LAK": 0.01, "HSE06": 0.03}, {"member": "cell 2, site 115, O 129 (In2Zn)", "note": "Its form is shallow in r²SCAN, and may ionise in a larger cell. Its form is of a sort that in HSE06 is almost never as stable as charge +1, except in Ga-rich films with no In.", "r²SCAN": -0.98, "LAK": -1.05, "HSE06": -1.1}, {"member": "cell 2, site 94, O 98 (Zn3)", "note": "Its form is shallow in r²SCAN, and may ionise in a larger cell. Its form is of a sort that in HSE06 is almost never as stable as charge +1, except in Ga-rich films with no In.", "r²SCAN": -0.98, "LAK": -1.04, "HSE06": -1.13}, {"member": "cell 2, site 96, O 134 (In2Zn2)", "note": "Its form is shallow in r²SCAN, and may ionise in a larger cell. Its form is of a sort that in HSE06 is almost never as stable as charge +1, except in Ga-rich films with no In.", "LAK": 0.3, "HSE06": 0.31}, {"note": "Its form is shallow in r²SCAN, and may ionise in a larger cell. Its form is of a sort that in HSE06 is almost never as stable as charge +1, except in Ga-rich films with no In.", "r²SCAN": -0.54, "LAK": -0.57, "HSE06": -0.63}, {"member": "cell 3, site 80, O 87 (Zn5)", "note": "Its form is shallow in r²SCAN, and may ionise in a larger cell. Its form leaves a lasting rearrangement of the film. Its form lies over another that a wider search found at its site. Its form is of a sort that in HSE06 is almost never as stable as charge +1, except in Ga-rich films with no In.", "r²SCAN": 0.17, "LAK": 0.15, "HSE06": 0.15}, {"member": "cell 3, site 80, from a later search, O 117 (Zn4)", "note": "Its form is shallow in r²SCAN, and may ionise in a larger cell. Its form is of a sort that in HSE06 is almost never as stable as charge +1, except in Ga-rich films with no In.", "HSE06": -0.35}, {"note": "Its form is shallow in r²SCAN, and may ionise in a larger cell. Its form is of a sort that in HSE06 is almost never as stable as charge +1, except in Ga-rich films with no In."}, {"member": "cell 4, site 102, O 147 (InZn3)", "note": "Its form is shallow in r²SCAN, and may ionise in a larger cell. Its form is of a sort that in HSE06 is almost never as stable as charge +1, except in Ga-rich films with no In.", "r²SCAN": -0.35, "LAK": -0.43, "HSE06": -0.47}, {"member": "cell 4, site 141, O 94 (InZn3)", "note": "Its form is of a sort that in HSE06 is almost never as stable as charge +1, except in Ga-rich films with no In.", "r²SCAN": -0.03, "LAK": -0.06, "HSE06": -0.07}, {"member": "cell 4, site 146, O 142 (InZn3)", "note": "Its form is of a sort that in HSE06 is almost never as stable as charge +1, except in Ga-rich films with no In.", "r²SCAN": -0.67, "LAK": -0.69, "HSE06": -0.73}, {"member": "cell 5, site 111, O 112 (InZn3)", "note": "Its form is shallow in r²SCAN, and may ionise in a larger cell. Its form leaves a lasting rearrangement of the film. Its form is of a sort that in HSE06 is almost never as stable as charge +1, except in Ga-rich films with no In.", "LAK": -0.14}, {"note": "Its form is shallow in r²SCAN, and may ionise in a larger cell. Its form lies over another that a wider search found at its site. Its form is of a sort that in HSE06 is almost never as stable as charge +1, except in Ga-rich films with no In.", "r²SCAN": 0.23, "LAK": 0.22, "HSE06": 0.23}, {"note": "Its form is shallow in r²SCAN, and may ionise in a larger cell. Its form lies over another that a wider search found at its site. Its form is of a sort that in HSE06 is almost never as stable as charge +1, except in Ga-rich films with no In.", "r²SCAN": -0.11, "LAK": -0.14, "HSE06": -0.16}, {"note": "Its form is shallow in r²SCAN, and may ionise in a larger cell. Its form lies over another that a wider search found at its site. Its form is of a sort that in HSE06 is almost never as stable as charge +1, except in Ga-rich films with no In.", "r²SCAN": 0.06, "LAK": 0.02, "HSE06": 0.07}, {"member": "cell 6, site 117, O 116 (In2Zn2)", "note": "Its form is shallow in r²SCAN, and may ionise in a larger cell. Its form leaves a lasting rearrangement of the film. Its form is of a sort that in HSE06 is almost never as stable as charge +1, except in Ga-rich films with no In.", "r²SCAN": -0.21, "LAK": -0.21}, {"member": "cell 6, site 130, O 91 (In2Zn)", "note": "Its form is shallow in r²SCAN, and may ionise in a larger cell. Its form leaves a lasting rearrangement of the film. Its form lies over another that a wider search found at its site. Its form is of a sort that in HSE06 is almost never as stable as charge +1, except in Ga-rich films with no In.", "r²SCAN": -0.59, "LAK": -0.6, "HSE06": -0.61}, {"member": "cell 6, site 146, O 86 (InZn2)", "note": "Its form is shallow in r²SCAN, and may ionise in a larger cell. Its form lies over another that a wider search found at its site. Its form is of a sort that in HSE06 is almost never as stable as charge +1, except in Ga-rich films with no In.", "r²SCAN": -1.01, "LAK": -1.03, "HSE06": -1.08}, {"member": "cell 6, site 146, from a later search, O 148 (Zn4)", "note": "Its form is shallow in r²SCAN, and may ionise in a larger cell. Its form is of a sort that in HSE06 is almost never as stable as charge +1, except in Ga-rich films with no In.", "r²SCAN": 0.06, "LAK": 0.03, "HSE06": 0.02}, {"member": "cell 7, site 103, O 109 (In2Zn2)", "note": "Its form is shallow in r²SCAN, and may ionise in a larger cell. Its form lies over another that a wider search found at its site. Its form is of a sort that in HSE06 is almost never as stable as charge +1, except in Ga-rich films with no In.", "r²SCAN": 0.43, "LAK": 0.44, "HSE06": 0.49}, {"note": "Its form is shallow in r²SCAN, and may ionise in a larger cell. Its form is of a sort that in HSE06 is almost never as stable as charge +1, except in Ga-rich films with no In.", "r²SCAN": -0.09, "LAK": -0.1, "HSE06": -0.09}, {"note": "Its form is shallow in r²SCAN, and may ionise in a larger cell. Its form is of a sort that in HSE06 is almost never as stable as charge +1, except in Ga-rich films with no In.", "r²SCAN": -0.55, "LAK": -0.53, "HSE06": -0.54}]}, {"quantity": "the O 1s shift of the most changed O within 4 Å at charge +1, with the hole, in eV", "methods_and_checks": ["Plane-wave PAW DFT in VASP 6.6.1, with the potentials In_d, Ga_d_GW, Zn, O and H, at 450 eV, in a periodic amorphous cell of about 72 metal atoms, made self-consistent at the one k-point (¼, ¼, ¼). Each run begins with a rough one in PBEsol, which in a charged cell gives a BRMIX warning, as it starts from neutral atoms. Every run is a single point at a structure that r²SCAN relaxed in our DFT code, in a cell that a learned potential had quenched. A defect's structure is a minimum from a search about one site. It needn't be the lowest there, nor its charge the stable one. The cell has one defect for about 100 O, and a uniform background cancels any charge. Its O are matched to the perfect film's by the least movement, which also names any vacant site, and a distance from the defect is from the nearest of that site and its H. r²SCAN and LAK are meta-GGAs, and HSE06 is a screened hybrid. A shift is a core electron's binding energy, as XPS sees it, less its element's mean in the perfect cell. An initial-state shift has no hole, and is that of the depth of r²SCAN's 1s level, for the metals too. A shift with the hole comes from the cost in total energy of taking an electron from one atom's O 1s, In 3d, Ga 2p or Zn 2p shell and out of the cell, while the valence electrons relax, without spin, and the atoms and the other core electrons are held. That cost less the 1s level's depth is set against its mean over eight O, or two atoms of that metal, drawn at random from the perfect cell, and the difference is added to the initial-state shift. A defect's cell is aligned with the perfect one on the levels of the half of the atoms that lie furthest from the defect. The atoms described are any hydroxyl's O, the nearest metal to any H on metal and, where electrons are trapped, the nearby metal or pair of metals whose spheres gain most s electrons in r²SCAN. Beside an H, those must also match the metals that hold the electrons in our DFT code. If that leaves no O or no metal, the most changed one is added, which is that within 4 Å whose 1s level the defect moves most, up or down. In, Ga and Zn count as bonded to O within 2.65, 2.35 and 2.5 Å, and to H within 2.45, 2.2 and 2.25, and H to O within 1.3. An initial-state shift can have the wrong sign beside a defect: in our first 450 or so defects, r²SCAN's hole added 0.4 to 1.0 eV at a hydroxyl, and took 0.3 to 1.0 eV from a metal with trapped electrons, 0.2 ± 0.1 from a hydride's metal and 0.1 ± 0.2 from an O beside a vacancy. Beside a charged defect that was alone, with no free carriers, the shifts would be roughly 0.2 eV higher for each positive charge and lower for each negative one, which can be 100% of them, and that isn't added. The few drawn atoms leave the zero of the shifts with a hole unsure by about 0.04 eV, or 8% of a shift of 0.5 eV. In five defects' cells, a cutoff of 600 eV or four k-points moved r²SCAN's shifts by at most 0.01 eV, or 2% of their mean size. Between gases, such shifts were within about 5% of those of PySCF with all electrons, though each metal had only two or three gases. No larger cell was tried, and no second code has repeated a film. Against hydroxyls' measured O 1s shifts in eight crystalline hydroxides and oxyhydroxides, r²SCAN's were 14% (0.16 eV) off on average, mostly too small, which passes our bar of 25%. LAK's and HSE06's were 12% off. In amorphous InGaZnO₄, ZnGa₂O₄ and ZnAl₂O₄, seven separations of O 1s from a metal's line, less the same in that metal's own oxide, were 92% (0.23 eV) off in r²SCAN, which misses that bar, though the sources themselves scatter by 0.1 to 0.3 eV. The shifts of metal–metal bonds in GaSe and InSe had the right sign and were 33% too small, but are too few for a test. No shift at a vacancy or a hydride was checked."], "members": [{"member": "cell 1, site 143, O 141 (In2Zn)", "r²SCAN": 0.0, "LAK": 0.01, "HSE06": 0.04}, {"member": "cell 1, site 154, O 114 (InZn3)", "LAK": 0.31}, {"member": "cell 1, site 98, O 90 (In2Zn2)", "r²SCAN": 0.4, "LAK": 0.38, "HSE06": 0.47}, {"member": "cell 2, site 115, O 75 (In2Zn)", "r²SCAN": -0.09, "LAK": -0.09, "HSE06": -0.11}, {"member": "cell 2, site 94, O 98 (InZn2)", "note": "Its form leaves a lasting rearrangement of the film.", "r²SCAN": -0.16, "LAK": -0.16, "HSE06": -0.2}, {"member": "cell 2, site 96, O 134 (In2Zn2)"}, {"member": "cell 3, site 136, O 95 (In2Zn2)", "note": "Its form leaves a lasting rearrangement of the film.", "LAK": -0.23}, {"member": "cell 3, site 80, O 114 (Zn4)", "r²SCAN": 0.23, "HSE06": 0.22}, {"member": "cell 3, site 97, O 118 (InZn3)", "r²SCAN": 0.07, "LAK": 0.08, "HSE06": 0.08}, {"member": "cell 4, site 102, O 100 (In2Zn2)", "r²SCAN": 0.07, "LAK": 0.03, "HSE06": 0.05}, {"member": "cell 4, site 141, O 94 (InZn3)", "note": "Its form leaves a lasting rearrangement of the film.", "LAK": 0.23}, {"member": "cell 4, site 146, O 138 (In2Zn)", "r²SCAN": 0.35, "LAK": 0.38, "HSE06": 0.41}, {"member": "cell 5, site 111, O 135 (In2Zn2)", "note": "Its form leaves a lasting rearrangement of the film.", "r²SCAN": 0.14, "HSE06": 0.16}, {"r²SCAN": 0.18, "LAK": 0.18, "HSE06": 0.2}, {"r²SCAN": 0.34, "LAK": 0.34, "HSE06": 0.38}, {"member": "cell 6, site 117, O 73 (In4)", "r²SCAN": -0.06, "LAK": -0.04, "HSE06": -0.03}, {"member": "cell 6, site 130, O 79 (In2Zn)", "r²SCAN": -0.88, "HSE06": -0.91}, {"member": "cell 6, site 146, O 92 (InZn3)", "r²SCAN": 0.16, "LAK": 0.16, "HSE06": 0.15}, {"member": "cell 7, site 103, O 142 (In3Zn)", "r²SCAN": 0.1, "LAK": 0.11}, {"r²SCAN": 0.04, "LAK": 0.02, "HSE06": 0.02}]}, {"quantity": "the Zn 2p shift of the nearest metal to an H on metal at charge −1 (with two electrons trapped on metals), with the hole, in eV", "methods_and_checks": ["Plane-wave PAW DFT in VASP 6.6.1, with the potentials In_d, Ga_d_GW, Zn, O and H, at 450 eV, in a periodic amorphous cell of about 72 metal atoms, made self-consistent at the one k-point (¼, ¼, ¼). Each run begins with a rough one in PBEsol, which in a charged cell gives a BRMIX warning, as it starts from neutral atoms. Every run is a single point at a structure that r²SCAN relaxed in our DFT code, in a cell that a learned potential had quenched. A defect's structure is a minimum from a search about one site. It needn't be the lowest there, nor its charge the stable one. The cell has one defect for about 100 O, and a uniform background cancels any charge. Its O are matched to the perfect film's by the least movement, which also names any vacant site, and a distance from the defect is from the nearest of that site and its H. r²SCAN and LAK are meta-GGAs, and HSE06 is a screened hybrid. A shift is a core electron's binding energy, as XPS sees it, less its element's mean in the perfect cell. An initial-state shift has no hole, and is that of the depth of r²SCAN's 1s level, for the metals too. A shift with the hole comes from the cost in total energy of taking an electron from one atom's O 1s, In 3d, Ga 2p or Zn 2p shell and out of the cell, while the valence electrons relax, without spin, and the atoms and the other core electrons are held. That cost less the 1s level's depth is set against its mean over eight O, or two atoms of that metal, drawn at random from the perfect cell, and the difference is added to the initial-state shift. A defect's cell is aligned with the perfect one on the levels of the half of the atoms that lie furthest from the defect. The atoms described are any hydroxyl's O, the nearest metal to any H on metal and, where electrons are trapped, the nearby metal or pair of metals whose spheres gain most s electrons in r²SCAN. Beside an H, those must also match the metals that hold the electrons in our DFT code. If that leaves no O or no metal, the most changed one is added, which is that within 4 Å whose 1s level the defect moves most, up or down. In, Ga and Zn count as bonded to O within 2.65, 2.35 and 2.5 Å, and to H within 2.45, 2.2 and 2.25, and H to O within 1.3. An initial-state shift can have the wrong sign beside a defect: in our first 450 or so defects, r²SCAN's hole added 0.4 to 1.0 eV at a hydroxyl, and took 0.3 to 1.0 eV from a metal with trapped electrons, 0.2 ± 0.1 from a hydride's metal and 0.1 ± 0.2 from an O beside a vacancy. Beside a charged defect that was alone, with no free carriers, the shifts would be roughly 0.2 eV higher for each positive charge and lower for each negative one, which can be 100% of them, and that isn't added. The few drawn atoms leave the zero of the shifts with a hole unsure by about 0.04 eV, or 8% of a shift of 0.5 eV. In five defects' cells, a cutoff of 600 eV or four k-points moved r²SCAN's shifts by at most 0.01 eV, or 2% of their mean size. Between gases, such shifts were within about 5% of those of PySCF with all electrons, though each metal had only two or three gases. No larger cell was tried, and no second code has repeated a film. Against hydroxyls' measured O 1s shifts in eight crystalline hydroxides and oxyhydroxides, r²SCAN's were 14% (0.16 eV) off on average, mostly too small, which passes our bar of 25%. LAK's and HSE06's were 12% off. In amorphous InGaZnO₄, ZnGa₂O₄ and ZnAl₂O₄, seven separations of O 1s from a metal's line, less the same in that metal's own oxide, were 92% (0.23 eV) off in r²SCAN, which misses that bar, though the sources themselves scatter by 0.1 to 0.3 eV. The shifts of metal–metal bonds in GaSe and InSe had the right sign and were 33% too small, but are too few for a test. No shift at a vacancy or a hydride was checked."], "members": [{"member": "cell 1, site 143, Zn 29 (3 O and 1 H)", "note": "Its form is shallow in r²SCAN, and may ionise in a larger cell. Its form is of a sort that in HSE06 is almost never as stable as charge +1, except in Ga-rich films with no In.", "r²SCAN": 0.07, "LAK": -0.03, "HSE06": -0.02}, {"member": "cell 1, site 154, Zn 66 (3 O and 1 H)", "note": "Its form is shallow in r²SCAN, and may ionise in a larger cell. Its form lies over another that a wider search found at its site. Its form is of a sort that in HSE06 is almost never as stable as charge +1, except in Ga-rich films with no In.", "r²SCAN": 0.2, "HSE06": 0.19}, {"member": "cell 2, site 115, Zn 32 (3 O and 1 H)", "note": "Its form is shallow in r²SCAN, and may ionise in a larger cell. Its form is of a sort that in HSE06 is almost never as stable as charge +1, except in Ga-rich films with no In.", "r²SCAN": 0.0, "LAK": -0.07, "HSE06": -0.08}, {"member": "cell 2, site 94, Zn 34 (3 O and 1 H)", "note": "Its form is shallow in r²SCAN, and may ionise in a larger cell. Its form is of a sort that in HSE06 is almost never as stable as charge +1, except in Ga-rich films with no In.", "LAK": 0.21, "HSE06": 0.2}, {"member": "cell 2, site 96, Zn 41 (3 O and 1 H)", "note": "Its form is shallow in r²SCAN, and may ionise in a larger cell. Its form is of a sort that in HSE06 is almost never as stable as charge +1, except in Ga-rich films with no In.", "LAK": 0.19, "HSE06": 0.22}, {"member": "cell 3, site 136, Zn 36 (3 O and 1 H)", "note": "Its form is shallow in r²SCAN, and may ionise in a larger cell. Its form is of a sort that in HSE06 is almost never as stable as charge +1, except in Ga-rich films with no In.", "r²SCAN": 0.45, "LAK": 0.42, "HSE06": 0.48}, {"member": "cell 3, site 80, Zn 71 (4 O and 1 H)", "note": "Its form is shallow in r²SCAN, and may ionise in a larger cell. Its form leaves a lasting rearrangement of the film. Its form lies over another that a wider search found at its site. Its form is of a sort that in HSE06 is almost never as stable as charge +1, except in Ga-rich films with no In.", "LAK": 0.3}, {"member": "cell 3, site 80, from a later search, Zn 70 (4 O and 1 H)", "note": "Its form is shallow in r²SCAN, and may ionise in a larger cell. Its form is of a sort that in HSE06 is almost never as stable as charge +1, except in Ga-rich films with no In.", "LAK": -0.36, "HSE06": -0.37}, {"member": "cell 3, site 97, Zn 59 (3 O and 1 H)", "note": "Its form is shallow in r²SCAN, and may ionise in a larger cell. Its form is of a sort that in HSE06 is almost never as stable as charge +1, except in Ga-rich films with no In.", "LAK": 0.04, "HSE06": 0.09}, {"member": "cell 4, site 102, Zn 26 (3 O and 1 H)", "note": "Its form is shallow in r²SCAN, and may ionise in a larger cell. Its form is of a sort that in HSE06 is almost never as stable as charge +1, except in Ga-rich films with no In.", "LAK": 0.06, "HSE06": 0.04}, {"member": "cell 4, site 141, Zn 59 (4 O and 1 H)", "note": "Its form is of a sort that in HSE06 is almost never as stable as charge +1, except in Ga-rich films with no In.", "LAK": -0.17, "HSE06": -0.16}, {"member": "cell 4, site 146, Zn 51 (4 O and 1 H)", "note": "Its form is of a sort that in HSE06 is almost never as stable as charge +1, except in Ga-rich films with no In.", "r²SCAN": 0.01, "LAK": -0.02, "HSE06": -0.01}, {"member": "cell 5, site 111, Zn 40 (3 O and 1 H)", "note": "Its form is shallow in r²SCAN, and may ionise in a larger cell. Its form leaves a lasting rearrangement of the film. Its form is of a sort that in HSE06 is almost never as stable as charge +1, except in Ga-rich films with no In.", "r²SCAN": 0.39, "LAK": 0.37, "HSE06": 0.36}, {"note": "Its form is shallow in r²SCAN, and may ionise in a larger cell. Its form lies over another that a wider search found at its site. Its form is of a sort that in HSE06 is almost never as stable as charge +1, except in Ga-rich films with no In.", "r²SCAN": 0.11, "LAK": 0.05, "HSE06": 0.06}, {"note": "Its form is shallow in r²SCAN, and may ionise in a larger cell. Its form lies over another that a wider search found at its site. Its form is of a sort that in HSE06 is almost never as stable as charge +1, except in Ga-rich films with no In.", "r²SCAN": 0.05, "LAK": 0.02, "HSE06": 0.0}, {"member": "cell 5, site 74, Zn 45 (3 O and 1 H)", "note": "Its form is shallow in r²SCAN, and may ionise in a larger cell. Its form lies over another that a wider search found at its site. Its form is of a sort that in HSE06 is almost never as stable as charge +1, except in Ga-rich films with no In.", "r²SCAN": -0.01, "LAK": -0.08, "HSE06": -0.07}, {"member": "cell 6, site 117, Zn 53 (3 O and 1 H)", "note": "Its form is shallow in r²SCAN, and may ionise in a larger cell. Its form leaves a lasting rearrangement of the film. Its form is of a sort that in HSE06 is almost never as stable as charge +1, except in Ga-rich films with no In."}, {"member": "cell 6, site 130, Zn 49 (3 O and 1 H)", "note": "Its form is shallow in r²SCAN, and may ionise in a larger cell. Its form leaves a lasting rearrangement of the film. Its form lies over another that a wider search found at its site. Its form is of a sort that in HSE06 is almost never as stable as charge +1, except in Ga-rich films with no In.", "r²SCAN": 0.21, "LAK": 0.14, "HSE06": 0.21}, {"member": "cell 6, site 146, Zn 31 (4 O and 1 H)", "note": "Its form is shallow in r²SCAN, and may ionise in a larger cell. Its form lies over another that a wider search found at its site. Its form is of a sort that in HSE06 is almost never as stable as charge +1, except in Ga-rich films with no In.", "r²SCAN": -0.06, "LAK": -0.09, "HSE06": -0.11}, {"member": "cell 6, site 146, from a later search, Zn 31 (4 O and 1 H)", "note": "Its form is shallow in r²SCAN, and may ionise in a larger cell. Its form is of a sort that in HSE06 is almost never as stable as charge +1, except in Ga-rich films with no In.", "r²SCAN": -0.07, "LAK": -0.1}, {"member": "cell 7, site 103, Zn 50 (3 O and 1 H)", "note": "Its form is shallow in r²SCAN, and may ionise in a larger cell. Its form lies over another that a wider search found at its site. Its form is of a sort that in HSE06 is almost never as stable as charge +1, except in Ga-rich films with no In.", "LAK": 0.23}, {"note": "Its form is shallow in r²SCAN, and may ionise in a larger cell. Its form is of a sort that in HSE06 is almost never as stable as charge +1, except in Ga-rich films with no In.", "HSE06": 0.3}, {"note": "Its form is shallow in r²SCAN, and may ionise in a larger cell. Its form is of a sort that in HSE06 is almost never as stable as charge +1, except in Ga-rich films with no In.", "r²SCAN": 0.22, "LAK": 0.18, "HSE06": 0.18}]}, {"quantity": "the Zn 2p shift of the nearest metal to an H on metal at charge +1, with the hole, in eV", "methods_and_checks": ["Plane-wave PAW DFT in VASP 6.6.1, with the potentials In_d, Ga_d_GW, Zn, O and H, at 450 eV, in a periodic amorphous cell of about 72 metal atoms, made self-consistent at the one k-point (¼, ¼, ¼). Each run begins with a rough one in PBEsol, which in a charged cell gives a BRMIX warning, as it starts from neutral atoms. Every run is a single point at a structure that r²SCAN relaxed in our DFT code, in a cell that a learned potential had quenched. A defect's structure is a minimum from a search about one site. It needn't be the lowest there, nor its charge the stable one. The cell has one defect for about 100 O, and a uniform background cancels any charge. Its O are matched to the perfect film's by the least movement, which also names any vacant site, and a distance from the defect is from the nearest of that site and its H. r²SCAN and LAK are meta-GGAs, and HSE06 is a screened hybrid. A shift is a core electron's binding energy, as XPS sees it, less its element's mean in the perfect cell. An initial-state shift has no hole, and is that of the depth of r²SCAN's 1s level, for the metals too. A shift with the hole comes from the cost in total energy of taking an electron from one atom's O 1s, In 3d, Ga 2p or Zn 2p shell and out of the cell, while the valence electrons relax, without spin, and the atoms and the other core electrons are held. That cost less the 1s level's depth is set against its mean over eight O, or two atoms of that metal, drawn at random from the perfect cell, and the difference is added to the initial-state shift. A defect's cell is aligned with the perfect one on the levels of the half of the atoms that lie furthest from the defect. The atoms described are any hydroxyl's O, the nearest metal to any H on metal and, where electrons are trapped, the nearby metal or pair of metals whose spheres gain most s electrons in r²SCAN. Beside an H, those must also match the metals that hold the electrons in our DFT code. If that leaves no O or no metal, the most changed one is added, which is that within 4 Å whose 1s level the defect moves most, up or down. In, Ga and Zn count as bonded to O within 2.65, 2.35 and 2.5 Å, and to H within 2.45, 2.2 and 2.25, and H to O within 1.3. An initial-state shift can have the wrong sign beside a defect: in our first 450 or so defects, r²SCAN's hole added 0.4 to 1.0 eV at a hydroxyl, and took 0.3 to 1.0 eV from a metal with trapped electrons, 0.2 ± 0.1 from a hydride's metal and 0.1 ± 0.2 from an O beside a vacancy. Beside a charged defect that was alone, with no free carriers, the shifts would be roughly 0.2 eV higher for each positive charge and lower for each negative one, which can be 100% of them, and that isn't added. The few drawn atoms leave the zero of the shifts with a hole unsure by about 0.04 eV, or 8% of a shift of 0.5 eV. In five defects' cells, a cutoff of 600 eV or four k-points moved r²SCAN's shifts by at most 0.01 eV, or 2% of their mean size. Between gases, such shifts were within about 5% of those of PySCF with all electrons, though each metal had only two or three gases. No larger cell was tried, and no second code has repeated a film. Against hydroxyls' measured O 1s shifts in eight crystalline hydroxides and oxyhydroxides, r²SCAN's were 14% (0.16 eV) off on average, mostly too small, which passes our bar of 25%. LAK's and HSE06's were 12% off. In amorphous InGaZnO₄, ZnGa₂O₄ and ZnAl₂O₄, seven separations of O 1s from a metal's line, less the same in that metal's own oxide, were 92% (0.23 eV) off in r²SCAN, which misses that bar, though the sources themselves scatter by 0.1 to 0.3 eV. The shifts of metal–metal bonds in GaSe and InSe had the right sign and were 33% too small, but are too few for a test. No shift at a vacancy or a hydride was checked."], "members": [{"member": "cell 1, site 143, Zn 29 (3 O and 1 H)", "r²SCAN": 0.54, "LAK": 0.49, "HSE06": 0.53}, {"member": "cell 1, site 154, Zn 66 (3 O and 1 H)", "r²SCAN": 0.38, "HSE06": 0.38}, {"member": "cell 2, site 115, Zn 32 (3 O and 1 H)", "r²SCAN": 0.0, "LAK": -0.04, "HSE06": -0.04}, {"member": "cell 2, site 94, Zn 34 (3 O and 1 H)", "note": "Its form leaves a lasting rearrangement of the film.", "r²SCAN": 0.22, "LAK": 0.15, "HSE06": 0.17}, {"member": "cell 2, site 96, Zn 41 (3 O and 1 H)", "HSE06": 0.31}, {"member": "cell 3, site 136, Zn 36 (3 O and 1 H)", "note": "Its form leaves a lasting rearrangement of the film.", "r²SCAN": 0.21, "LAK": 0.18, "HSE06": 0.22}, {"member": "cell 3, site 80, Zn 71 (3 O and 1 H)", "r²SCAN": 0.3, "HSE06": 0.31}, {"member": "cell 4, site 102, Zn 40 (4 O and 1 H)"}, {"member": "cell 4, site 141, Zn 25 (4 O and 1 H)", "note": "Its form leaves a lasting rearrangement of the film.", "LAK": 0.11, "HSE06": 0.11}, {"member": "cell 4, site 146, Zn 66 (3 O and 1 H)", "LAK": 0.23, "HSE06": 0.3}, {"member": "cell 5, site 111, Zn 40 (3 O and 1 H)", "note": "Its form leaves a lasting rearrangement of the film.", "r²SCAN": 0.44, "LAK": 0.42, "HSE06": 0.4}, {"r²SCAN": 0.47, "LAK": 0.46, "HSE06": 0.49}, {"member": "cell 5, site 74, Zn 45 (3 O and 1 H)", "r²SCAN": 0.64, "LAK": 0.61, "HSE06": 0.67}, {"member": "cell 6, site 117, Zn 53 (3 O and 1 H)", "LAK": 0.22, "HSE06": 0.23}, {"member": "cell 6, site 130, Zn 63 (3 O and 1 H)", "r²SCAN": 0.71, "LAK": 0.67, "HSE06": 0.73}, {"member": "cell 6, site 146, Zn 60 (3 O and 1 H)", "r²SCAN": 0.49, "LAK": 0.46, "HSE06": 0.49}, {"r²SCAN": 0.63, "LAK": 0.63, "HSE06": 0.65}]}, {"quantity": "the In 3d shift of the nearest metal to an H on metal at charge +1, with the hole, in eV", "methods_and_checks": ["Plane-wave PAW DFT in VASP 6.6.1, with the potentials In_d, Ga_d_GW, Zn, O and H, at 450 eV, in a periodic amorphous cell of about 72 metal atoms, made self-consistent at the one k-point (¼, ¼, ¼). Each run begins with a rough one in PBEsol, which in a charged cell gives a BRMIX warning, as it starts from neutral atoms. Every run is a single point at a structure that r²SCAN relaxed in our DFT code, in a cell that a learned potential had quenched. A defect's structure is a minimum from a search about one site. It needn't be the lowest there, nor its charge the stable one. The cell has one defect for about 100 O, and a uniform background cancels any charge. Its O are matched to the perfect film's by the least movement, which also names any vacant site, and a distance from the defect is from the nearest of that site and its H. r²SCAN and LAK are meta-GGAs, and HSE06 is a screened hybrid. A shift is a core electron's binding energy, as XPS sees it, less its element's mean in the perfect cell. An initial-state shift has no hole, and is that of the depth of r²SCAN's 1s level, for the metals too. A shift with the hole comes from the cost in total energy of taking an electron from one atom's O 1s, In 3d, Ga 2p or Zn 2p shell and out of the cell, while the valence electrons relax, without spin, and the atoms and the other core electrons are held. That cost less the 1s level's depth is set against its mean over eight O, or two atoms of that metal, drawn at random from the perfect cell, and the difference is added to the initial-state shift. A defect's cell is aligned with the perfect one on the levels of the half of the atoms that lie furthest from the defect. The atoms described are any hydroxyl's O, the nearest metal to any H on metal and, where electrons are trapped, the nearby metal or pair of metals whose spheres gain most s electrons in r²SCAN. Beside an H, those must also match the metals that hold the electrons in our DFT code. If that leaves no O or no metal, the most changed one is added, which is that within 4 Å whose 1s level the defect moves most, up or down. In, Ga and Zn count as bonded to O within 2.65, 2.35 and 2.5 Å, and to H within 2.45, 2.2 and 2.25, and H to O within 1.3. An initial-state shift can have the wrong sign beside a defect: in our first 450 or so defects, r²SCAN's hole added 0.4 to 1.0 eV at a hydroxyl, and took 0.3 to 1.0 eV from a metal with trapped electrons, 0.2 ± 0.1 from a hydride's metal and 0.1 ± 0.2 from an O beside a vacancy. Beside a charged defect that was alone, with no free carriers, the shifts would be roughly 0.2 eV higher for each positive charge and lower for each negative one, which can be 100% of them, and that isn't added. The few drawn atoms leave the zero of the shifts with a hole unsure by about 0.04 eV, or 8% of a shift of 0.5 eV. In five defects' cells, a cutoff of 600 eV or four k-points moved r²SCAN's shifts by at most 0.01 eV, or 2% of their mean size. Between gases, such shifts were within about 5% of those of PySCF with all electrons, though each metal had only two or three gases. No larger cell was tried, and no second code has repeated a film. Against hydroxyls' measured O 1s shifts in eight crystalline hydroxides and oxyhydroxides, r²SCAN's were 14% (0.16 eV) off on average, mostly too small, which passes our bar of 25%. LAK's and HSE06's were 12% off. In amorphous InGaZnO₄, ZnGa₂O₄ and ZnAl₂O₄, seven separations of O 1s from a metal's line, less the same in that metal's own oxide, were 92% (0.23 eV) off in r²SCAN, which misses that bar, though the sources themselves scatter by 0.1 to 0.3 eV. The shifts of metal–metal bonds in GaSe and InSe had the right sign and were 33% too small, but are too few for a test. No shift at a vacancy or a hydride was checked."], "members": [{"member": "cell 1, site 98, In 0 (4 O and 1 H)", "r²SCAN": 0.15, "LAK": 0.15, "HSE06": 0.18}, {"member": "cell 3, site 97, In 12 (5 O and 1 H)", "r²SCAN": -0.36, "LAK": -0.38, "HSE06": -0.38}, {"member": "cell 7, site 103, In 17 (5 O and 1 H)", "r²SCAN": -0.08, "LAK": -0.14, "HSE06": -0.14}], "agreement": {"margin": 0.05, "all methods": {"on_each_member's_sign": {"agree": 3, "disagree": 0}, "on_each_pair's_order": {"agree": 3, "disagree": 0}}, "LAK against r²SCAN": {"on_each_member's_sign": {"agree": 3, "disagree": 0}, "on_each_pair's_order": {"agree": 3, "disagree": 0}, "mean_difference": -0.0267, "mean_absolute_difference_as_percent_of_the_mean_size": 13.6, "mean_absolute_difference_in_changes_between_members_as_percent_of_their_mean_size": 11.8}, "HSE06 against r²SCAN": {"on_each_member's_sign": {"agree": 3, "disagree": 0}, "on_each_pair's_order": {"agree": 3, "disagree": 0}, "mean_difference": -0.0167, "mean_absolute_difference_as_percent_of_the_mean_size": 18.6, "mean_absolute_difference_in_changes_between_members_as_percent_of_their_mean_size": 17.6}}}, {"quantity": "the Zn 2p shift of a metal with a share of the trapped electrons at charge −1 (with two electrons trapped on metals), with the hole, in eV", "methods_and_checks": ["Plane-wave PAW DFT in VASP 6.6.1, with the potentials In_d, Ga_d_GW, Zn, O and H, at 450 eV, in a periodic amorphous cell of about 72 metal atoms, made self-consistent at the one k-point (¼, ¼, ¼). Each run begins with a rough one in PBEsol, which in a charged cell gives a BRMIX warning, as it starts from neutral atoms. Every run is a single point at a structure that r²SCAN relaxed in our DFT code, in a cell that a learned potential had quenched. A defect's structure is a minimum from a search about one site. It needn't be the lowest there, nor its charge the stable one. The cell has one defect for about 100 O, and a uniform background cancels any charge. Its O are matched to the perfect film's by the least movement, which also names any vacant site, and a distance from the defect is from the nearest of that site and its H. r²SCAN and LAK are meta-GGAs, and HSE06 is a screened hybrid. A shift is a core electron's binding energy, as XPS sees it, less its element's mean in the perfect cell. An initial-state shift has no hole, and is that of the depth of r²SCAN's 1s level, for the metals too. A shift with the hole comes from the cost in total energy of taking an electron from one atom's O 1s, In 3d, Ga 2p or Zn 2p shell and out of the cell, while the valence electrons relax, without spin, and the atoms and the other core electrons are held. That cost less the 1s level's depth is set against its mean over eight O, or two atoms of that metal, drawn at random from the perfect cell, and the difference is added to the initial-state shift. A defect's cell is aligned with the perfect one on the levels of the half of the atoms that lie furthest from the defect. The atoms described are any hydroxyl's O, the nearest metal to any H on metal and, where electrons are trapped, the nearby metal or pair of metals whose spheres gain most s electrons in r²SCAN. Beside an H, those must also match the metals that hold the electrons in our DFT code. If that leaves no O or no metal, the most changed one is added, which is that within 4 Å whose 1s level the defect moves most, up or down. In, Ga and Zn count as bonded to O within 2.65, 2.35 and 2.5 Å, and to H within 2.45, 2.2 and 2.25, and H to O within 1.3. An initial-state shift can have the wrong sign beside a defect: in our first 450 or so defects, r²SCAN's hole added 0.4 to 1.0 eV at a hydroxyl, and took 0.3 to 1.0 eV from a metal with trapped electrons, 0.2 ± 0.1 from a hydride's metal and 0.1 ± 0.2 from an O beside a vacancy. Beside a charged defect that was alone, with no free carriers, the shifts would be roughly 0.2 eV higher for each positive charge and lower for each negative one, which can be 100% of them, and that isn't added. The few drawn atoms leave the zero of the shifts with a hole unsure by about 0.04 eV, or 8% of a shift of 0.5 eV. In five defects' cells, a cutoff of 600 eV or four k-points moved r²SCAN's shifts by at most 0.01 eV, or 2% of their mean size. Between gases, such shifts were within about 5% of those of PySCF with all electrons, though each metal had only two or three gases. No larger cell was tried, and no second code has repeated a film. Against hydroxyls' measured O 1s shifts in eight crystalline hydroxides and oxyhydroxides, r²SCAN's were 14% (0.16 eV) off on average, mostly too small, which passes our bar of 25%. LAK's and HSE06's were 12% off. In amorphous InGaZnO₄, ZnGa₂O₄ and ZnAl₂O₄, seven separations of O 1s from a metal's line, less the same in that metal's own oxide, were 92% (0.23 eV) off in r²SCAN, which misses that bar, though the sources themselves scatter by 0.1 to 0.3 eV. The shifts of metal–metal bonds in GaSe and InSe had the right sign and were 33% too small, but are too few for a test. No shift at a vacancy or a hydride was checked."], "members": [{"member": "cell 3, site 136, Zn 29 (3 O)", "note": "Its form is shallow in r²SCAN, and may ionise in a larger cell. Its form is of a sort that in HSE06 is almost never as stable as charge +1, except in Ga-rich films with no In.", "r²SCAN": -0.45, "LAK": -0.58, "HSE06": -0.53}, {"member": "cell 3, site 80, from a later search, Zn 32 (3 O)", "note": "Its form is shallow in r²SCAN, and may ionise in a larger cell. Its form is of a sort that in HSE06 is almost never as stable as charge +1, except in Ga-rich films with no In.", "r²SCAN": -0.04, "LAK": -0.1, "HSE06": -0.09}, {"member": "cell 4, site 102, Zn 40 (2 O)", "note": "Its form is shallow in r²SCAN, and may ionise in a larger cell. Its form is of a sort that in HSE06 is almost never as stable as charge +1, except in Ga-rich films with no In.", "r²SCAN": -0.22, "LAK": -0.31, "HSE06": -0.41}, {"member": "cell 4, site 102, Zn 53 (3 O)", "note": "Its form is shallow in r²SCAN, and may ionise in a larger cell. Its form is of a sort that in HSE06 is almost never as stable as charge +1, except in Ga-rich films with no In.", "r²SCAN": -0.17, "HSE06": -0.31}, {"member": "cell 4, site 141, Zn 25 (3 O)", "note": "Its form is of a sort that in HSE06 is almost never as stable as charge +1, except in Ga-rich films with no In.", "r²SCAN": 0.18, "HSE06": 0.15}, {"member": "cell 4, site 141, Zn 45 (3 O)", "note": "Its form is of a sort that in HSE06 is almost never as stable as charge +1, except in Ga-rich films with no In.", "r²SCAN": 0.78, "LAK": 0.78, "HSE06": 0.77}, {"member": "cell 5, site 111, Zn 61 (3 O)", "note": "Its form is shallow in r²SCAN, and may ionise in a larger cell. Its form leaves a lasting rearrangement of the film. Its form is of a sort that in HSE06 is almost never as stable as charge +1, except in Ga-rich films with no In.", "r²SCAN": 0.16, "LAK": 0.11}, {"note": "Its form is shallow in r²SCAN, and may ionise in a larger cell. Its form lies over another that a wider search found at its site. Its form is of a sort that in HSE06 is almost never as stable as charge +1, except in Ga-rich films with no In.", "LAK": 0.17, "HSE06": 0.17}, {"note": "Its form is shallow in r²SCAN, and may ionise in a larger cell. Its form lies over another that a wider search found at its site. Its form is of a sort that in HSE06 is almost never as stable as charge +1, except in Ga-rich films with no In.", "r²SCAN": 0.14, "LAK": 0.06, "HSE06": 0.06}, {"note": "Its form is shallow in r²SCAN, and may ionise in a larger cell. Its form lies over another that a wider search found at its site. Its form is of a sort that in HSE06 is almost never as stable as charge +1, except in Ga-rich films with no In.", "r²SCAN": 0.4, "LAK": 0.38, "HSE06": 0.36}, {"note": "Its form is shallow in r²SCAN, and may ionise in a larger cell. Its form lies over another that a wider search found at its site. Its form is of a sort that in HSE06 is almost never as stable as charge +1, except in Ga-rich films with no In.", "r²SCAN": 0.17, "LAK": 0.15}, {"member": "cell 6, site 130, Zn 36 (3 O)", "note": "Its form is shallow in r²SCAN, and may ionise in a larger cell. Its form leaves a lasting rearrangement of the film. Its form lies over another that a wider search found at its site. Its form is of a sort that in HSE06 is almost never as stable as charge +1, except in Ga-rich films with no In.", "r²SCAN": -0.39, "LAK": -0.49, "HSE06": -0.47}, {"member": "cell 6, site 146, Zn 67 (3 O)", "note": "Its form is shallow in r²SCAN, and may ionise in a larger cell. Its form lies over another that a wider search found at its site. Its form is of a sort that in HSE06 is almost never as stable as charge +1, except in Ga-rich films with no In.", "r²SCAN": 0.0, "LAK": -0.07, "HSE06": -0.03}, {"member": "cell 6, site 146, from a later search, Zn 60 (3 O)", "note": "Its form is shallow in r²SCAN, and may ionise in a larger cell. Its form is of a sort that in HSE06 is almost never as stable as charge +1, except in Ga-rich films with no In.", "r²SCAN": -0.16, "HSE06": -0.22}, {"member": "cell 7, site 103, Zn 39 (3 O)", "note": "Its form is shallow in r²SCAN, and may ionise in a larger cell. Its form lies over another that a wider search found at its site. Its form is of a sort that in HSE06 is almost never as stable as charge +1, except in Ga-rich films with no In.", "r²SCAN": -0.06, "LAK": -0.15, "HSE06": -0.16}, {"member": "cell 7, site 103, Zn 43 (3 O)", "note": "Its form is shallow in r²SCAN, and may ionise in a larger cell. Its form lies over another that a wider search found at its site. Its form is of a sort that in HSE06 is almost never as stable as charge +1, except in Ga-rich films with no In.", "r²SCAN": 0.08, "LAK": 0.05, "HSE06": -0.02}, {"note": "Its form is shallow in r²SCAN, and may ionise in a larger cell. Its form is of a sort that in HSE06 is almost never as stable as charge +1, except in Ga-rich films with no In.", "r²SCAN": -0.04, "LAK": -0.1}, {"note": "Its form is shallow in r²SCAN, and may ionise in a larger cell. Its form is of a sort that in HSE06 is almost never as stable as charge +1, except in Ga-rich films with no In.", "r²SCAN": -0.4, "LAK": -0.46, "HSE06": -0.53}, {"note": "Its form is shallow in r²SCAN, and may ionise in a larger cell. Its form is of a sort that in HSE06 is almost never as stable as charge +1, except in Ga-rich films with no In.", "r²SCAN": -0.05, "LAK": -0.1, "HSE06": -0.14}]}]}